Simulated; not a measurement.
{"formula": "Ti8ON4", "space_group": "P-4m2", "property": "surface energy and work function", "of": {"face": "(1 0 1)", "terminations": ["half a plane of Ti, with Ti2ON at 0.94 Å beneath it as cut", "half a plane of Ti, with Ti2N at 0.98 Å beneath it as cut"]}, "method": {"name": "r²SCAN on a slab", "program": "dft", "known_error": "In our r²SCAN tests, work functions were 0.2 eV too low on average and up to 0.7 (37 faces of 16 crystals), and five elements' mean surface energies within 21% of measurement; compounds' are untested."}, "notes": ["The surface stress is rough: in our test on one face of a metal, it went from 0.8 to 1.9 N/m with the mesh and the thickness.", "The cut leaves half of one plane on each side, and a face that ends in a whole plane can have very different values.", "The cut breaks 50.3 Ti–Ti (2.85 to 3.10 Å), 10.1 Ti–N (2.10 Å) and 5.0 Ti–O (2.10 to 2.13 Å) bonds per nm², for the two new faces together.", "The slab's two sides differ, so its energy and stress are their means, and any pair of numbers is in the order of the terminations.", "The slab is bare and stoichiometric. A learned potential (PET-OMat) chose its cut and starting positions, from which r²SCAN relaxed it, with its middle held. A reconstruction may have been missed, and no other thickness was tried."], "values": {"mean_surface_energy_J_per_m2": 2.3, "work_function_eV": [3.01, 3.05], "mean_tensile_surface_stress_averaged_over_directions_N_per_m": 1.9, "outer_atoms_move_out_from_slab_middle_A": [{"Ti": -0.08}, {"Ti": -0.12}]}, "structure": {"cell": {"a": 4.19, "c": 8.52}, "sites": [["Ti", "2e", 0, 0, 0.2495], ["Ti", "2f", 0.5, 0.5, 0.2566], ["Ti", "2g", 0, 0.5, 0.0122], ["Ti", "2g", 0, 0.5, 0.484], ["O", "1a", 0, 0, 0], ["N", "1c", 0.5, 0.5, 0.5], ["N", "1d", 0, 0, 0.5], ["N", "2g", 0, 0.5, 0.2497]], "relaxed_in": "r²SCAN", "starting_structure": "a calculated one, made by putting other elements into a structure from the Materials Project or the Crystallography Open Database and relaxing it with the learned potential PET-OMat", "slab": {"atoms": 39, "thickness_A": 11.3, "surface_cell": {"a": 4.19, "b": 9.49, "gamma": 90.0}}}, "ground_state": {"method": "r²SCAN", "program": "dft", "energy_above_hull_meV_per_atom": 53, "magnetic_order": "none"}, "notes_on_the_results": {"notes": ["Another cut of this face gives 2.29 J/m², as the mean of its two sides."]}, "run_times": {"this_property": ["The learned potential PET-OMat, first guess at the structure, which DFT may not use (13 atoms): 9 s on 4 vCPUs (Intel Xeon).", "The learned potential PET-OMat, screening and relaxations of candidate slabs, 3 runs (at most 112 atoms): from 41 s (1 face) to 5.2 min (12 faces) on 16 vCPUs (AMD EPYC), summing to 7.7 min.", "r²SCAN relaxation in a fixed cell, 4 runs (cell with vacuum): from 31 s (26 atoms, 81 k-points, 5 steps) to 83 s (39 atoms, 36 k-points, 7 steps) on 16 vCPUs (AMD EPYC), summing to 3.9 min.", "r²SCAN single point, 7 runs: from 15 s (13 atoms, 1,352 k-points) to 67 s (39 atoms, 78 k-points, cell with vacuum) on 16 vCPUs (AMD EPYC), summing to 4.8 min.", "Together these used 4.4 vCPU-hours.", "These runs were for 4 cuts of its faces together."]}}